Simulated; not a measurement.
{"material": "C2/m NbTe₂(20-1) on P-31c Ti₃O(10-11)", "family": "joints between two conductors", "design": {"substrate": "Ti3O", "film": "NbTe2", "fit": 1}, "method": "One abrupt interface between two stoichiometric slabs in vacuum, at 0 K, with the film strained to the substrate. Indices are on the axes of each space group's standard setting. Each crystal was relaxed beforehand in r²SCAN+rVV10 in VASP. The learned potential PET-MAD ranked its faces and endings, and with D3 chose the arrangement, and but for magnetic metals and some other magnets set the film's thinning and inner displacements and each slab's far face, which DFT holds as they are. r²SCAN+rVV10 in our DFT code (PAW, 480 eV, dipole correction) relaxed up to 6 Å on each side of the interface, and the same atoms of each slab alone, for up to three pairs of endings. The values are those of the pair with the highest work of separation less the cost of its two cuts, which is the potential's less what the bare slabs gain in DFT.", "check_against_measurements": {"summary": "The works were compared with published values for 30 pairs. The 6 pairs of solid elements, whose values rest on estimated surface energies, were 0.27 J/m² off (root mean square), but the 24 of a metal on a carbide, nitride or boride, mostly measured as liquid drops and then raised by 28% (the median by which the solid metals' calculated surface energies exceed their liquids' measured surface tensions), were 1.3 J/m² too high on average, and their differences hardly beat predicting none (1.15 against 1.26 J/m²). The work functions of 41 faces, nearly all of elements, were 0.31 eV off, and 0.11 eV too low on average. Works between other compounds, and the distance, are unchecked. About a fifth of the library was added after this comparison: most of its magnets, ordered alloys and semimetals, every crystal of over 24 atoms, and those with Pr, Nd or a noble gas.", "properties": {"work of separation": {"bar": "missed, with an error in a change of 1.18 J/m², against a bar of 0.45 and 1.44 for predicting no change", "least_change_taken_as_resolved": "1.45 J/m²"}, "contact potential": {"bar": "missed, with an error in a change of 0.41 eV, against a bar of 0.30 and 0.82 for predicting no change", "least_change_taken_as_resolved": "0.45 eV"}}}, "warnings": ["Nothing tests how far the two crystals would react in time, or whether this interface could be grown. Other faces, endings or oxygen contents can give very different values."], "substrate": {"formula": "Ti3O", "space_group": "P-31c", "lattice_lengths_A": [5.127, 5.127, 9.462], "face": "(10-11)", "cells_in_the_ending": 1, "outer_planes_before_relaxing": "Ti, Ti₂ at 0.5 Å, Ti₂O at 1.2 Å, Ti₂O at 1.9 Å (the cut goes through a plane of Ti₂, and leaves it partly filled, with Ti)", "on_the_relaxed_bare_face": "each element's outermost atom lies at a depth of 0.0 Å for Ti and 0.9 Å for O", "bare_work_function_eV": 3.52}, "film": {"formula": "NbTe2", "space_group": "C2/m", "lattice_lengths_A": [14.805, 3.678, 9.427], "face": "(20-1)", "cells_in_the_ending": 1, "outer_planes_before_relaxing": "Te₂, Te at 0.6 Å, Nb₃ at 2.0 Å", "on_the_relaxed_bare_face": "each element's outermost atom lies at a depth of 0.0 Å for Te and 1.9 Å for Nb", "note": "The lattice lengths are the unstrained crystal's, and the bare levels the strained film's.", "bare_work_function_eV": 4.96}, "fit": "3 cells of NbTe₂(20-1) on 2 of Ti₃O(10-11), with [112] along [1-210], in 107.2 Å² and 150 atoms; the film is strained by +4.1% and −4.1% in the plane and +0.6% along its normal", "values": {"work_of_separation_J_per_m2": 2.23, "shortest_distance_across_A": 2.6, "contact_potential_eV": 1.44}, "standard_errors": {"work_of_separation_J_per_m2": 0.08, "contact_potential_eV": 0.07, "shortest_distance_across_A": 0.04}, "definitions": {"work_of_separation_J_per_m2": "The energy to part the interface into two relaxed slabs, with the film still strained.", "shortest_distance_across_A": "The shortest distance between an atom of the substrate and one of the film.", "contact_potential_eV": "The film's work function less the substrate's, on the bare faces that join.", "standard_errors": "Rough allowances for tied endings, a field in a slab, charge in r²SCAN's bands or a semimetal's gap on the k-mesh. They aren't statistical, and leave out the method's own error."}, "search": ["the learned potential PET-MAD, with D3's dispersion, relaxed 48 placings of 3 pairs of endings, and has a work of separation of 2.48 J/m² for this one", "Ti₃O ends, before relaxing and in one cell of its face, in Ti, Ti₂ at 0.5 Å, Ti₂O at 1.2 Å, Ti₂O at 1.9 Å (the cut goes through a plane of Ti₂, and leaves it partly filled, with Ti)", "NbTe₂ ends, before relaxing and in one cell of its face, in Te₂, Te at 0.6 Å, Nb₃ at 2.0 Å"], "other_endings": ["in the same DFT with Ti₃O ending in Ti₂, Ti₂O at 0.8 Å, Ti₂O at 1.5 Å, Ti₂O at 2.1 Å, which ranks 0.05 J/m² behind: contact potential +1.58 eV and work of separation 2.07 J/m², with a bare work function of 3.38 eV for Ti₃O and Te–Ti nearest across (its joined cell's furthest atom, of Nb, moved 1.01 Å; less sure, for a slab that may have changed form)", "in the same DFT with Ti₃O ending in Ti, Ti₂O at 0.5 Å, Ti₂O at 1.2 Å, Ti₂O at 1.8 Å (the cut goes through a plane of Ti₂, and leaves it partly filled, with Ti), which ranks 0.20 J/m² behind: contact potential +1.58 eV and work of separation 2.01 J/m², with a bare work function of 3.38 eV for Ti₃O and Te–Ti nearest across (its joined cell's furthest atom, of Nb, moved 0.62 Å; less sure, for a slab that may have changed form)", "another pair of endings ties with the first, in this ranking or in the potential's alone, so its values could have come first"], "bonding": "shortest distance across 2.60 Å (Te–Ti, the film's atom first); contacts within 1.17 times their covalent radii and 0.7 Å of both atoms' shortest: Te–Ti 25.2 per nm² at 2.60–3.35 Å", "structure": {"cell_A": [[-10.254, 0.0, 0.0], [-2.563, -10.452, 0.0], [0.0, 0.0, 38.4]], "symbols": "Ti Ti O Ti Ti O Ti Ti O Ti Ti O Ti Ti Ti Ti Ti Ti O Ti Ti O Ti Ti O Ti Ti O Ti Ti Ti Ti Ti Ti O Ti Ti O Ti Ti O Ti Ti O Ti Ti Ti Ti Ti Ti O Ti Ti O Ti Ti O Ti Ti O Ti Ti Ti Ti Ti Ti O Ti Ti O Ti Ti O Ti Ti O Ti Ti Ti Ti Ti Ti O Ti Ti O Ti Ti O Ti Ti O Ti Ti Ti Ti Te Te Te Nb Nb Nb Te Te Te Te Te Te Nb Nb Nb Te Te Te Te Te Te Nb Nb Nb Te Te Te Te Te Te Nb Nb Nb Te Te Te Te Te Te Nb Nb Nb Te Te Te Te Te Te Nb Nb Nb Te Te Te", "substrate_atoms": 96, "positions_from_the_learned_potential_A": [[-4.11, -6.75, 7.51], [-8.59, -4.02, 7.8], [-7.64, -7.73, 7.86], [-9.25, -1.21, 8.16], [-6.14, -8.86, 8.41], [-7.64, -2.33, 8.39], [-6.83, -6.01, 8.65], [-5.98, -3.34, 9.03], [-5.14, -7.19, 9.16], [-6.85, -0.56, 9.31], [-3.47, -8.36, 9.64], [-5.12, -1.63, 9.85], [-4.31, -5.44, 10.0], [-8.55, -2.78, 10.34], [-6.86, -10.31, 10.63], [-5.96, -7.66, 11.02], [-6.82, -4.76, 11.32], [-5.94, -2.13, 11.69], [-5.14, -5.91, 11.85], [-4.26, -9.68, 11.99], [-3.43, -7.04, 12.38], [-5.13, -0.37, 12.5], [-4.26, -4.16, 12.61], [-8.56, -1.5, 13.05], [-7.69, -5.29, 13.16], [-6.82, -9.07, 13.27], [-5.99, -6.41, 13.65], [-5.13, -10.2, 13.83], [-6.87, -3.51, 13.98], [-6.01, -0.89, 14.34], [-4.28, -8.44, 14.6], [-8.53, -5.76, 15.02], [-9.4, -2.89, 15.37], [-8.56, -0.26, 15.69], [-7.71, -4.0, 15.86], [-6.79, -7.73, 15.87], [-6.01, -5.07, 16.4], [-5.11, -8.92, 16.45], [-6.8, -2.27, 16.64], [-3.41, -10.08, 17.08], [-5.12, -3.29, 17.26], [-4.24, -7.23, 17.22], [-8.61, -4.52, 17.66], [-7.69, -8.2, 17.56], [-9.35, -1.66, 18.06], [-6.08, -9.13, 18.21], [-6.9, -6.54, 18.56], [-6.07, -3.63, 19.08], [-9.23, -6.75, 7.51], [-3.46, -4.02, 7.8], [-2.51, -7.73, 7.86], [-4.12, -1.21, 8.16], [-11.27, -8.86, 8.41], [-2.51, -2.33, 8.39], [-1.7, -6.01, 8.65], [-0.86, -3.34, 9.03], [-10.27, -7.19, 9.16], [-1.72, -0.56, 9.31], [-8.6, -8.36, 9.64], [-10.25, -1.63, 9.85], [-9.44, -5.44, 10.0], [-3.43, -2.78, 10.34], [-11.99, -10.31, 10.63], [-11.09, -7.66, 11.02], [-1.69, -4.76, 11.32], [-0.82, -2.13, 11.69], [-10.27, -5.91, 11.85], [-9.38, -9.68, 11.99], [-8.56, -7.04, 12.38], [-10.25, -0.37, 12.5], [-9.38, -4.16, 12.61], [-3.43, -1.5, 13.05], [-2.56, -5.29, 13.16], [-11.95, -9.07, 13.27], [-11.12, -6.42, 13.68], [-10.26, -10.2, 13.83], [-1.74, -3.53, 13.97], [-0.88, -0.9, 14.34], [-9.44, -8.43, 14.6], [-3.41, -5.79, 15.02], [-4.27, -2.86, 15.38], [-3.39, -0.23, 15.72], [-2.6, -4.03, 15.85], [-11.93, -7.81, 15.95], [-11.16, -5.14, 16.42], [-10.22, -8.94, 16.46], [-1.68, -2.31, 16.6], [-8.51, -10.02, 17.0], [-10.29, -3.36, 17.32], [-9.41, -7.18, 17.26], [-3.5, -4.54, 17.64], [-2.55, -8.34, 17.72], [-4.14, -1.55, 18.08], [-11.12, -9.43, 18.26], [-1.8, -6.7, 18.61], [-1.1, -3.92, 19.02], [-6.2, -2.79, 30.89], [-9.76, -4.01, 30.86], [-2.46, -1.68, 30.37], [-5.91, -4.69, 28.96], [-8.3, -2.5, 28.93], [-1.3, -3.78, 28.88], [-3.89, -3.3, 27.5], [-7.73, -4.47, 27.0], [-10.39, -2.2, 26.96], [-2.51, -1.79, 24.29], [-5.95, -3.08, 23.98], [-9.61, -4.09, 23.63], [-1.9, -3.48, 22.3], [-5.39, -5.02, 22.0], [-7.54, -2.46, 21.92], [-10.19, -2.16, 20.79], [-3.64, -3.52, 20.24], [-8.05, -4.73, 20.42], [-7.91, -9.76, 30.89], [-8.91, -0.53, 30.86], [-4.17, -8.65, 30.37], [-5.06, -1.21, 28.96], [-10.01, -9.47, 28.93], [-0.44, -0.3, 28.88], [-5.6, -10.27, 27.5], [-6.88, -0.99, 27.0], [-12.1, -9.17, 26.96], [-4.31, -8.81, 24.25], [-7.71, -10.0, 24.05], [-8.86, -0.73, 23.7], [-1.25, -0.26, 22.36], [-4.45, -1.51, 22.2], [-9.5, -9.92, 22.04], [-12.07, -9.32, 20.81], [-2.89, -0.13, 20.28], [-6.74, -1.01, 19.49], [-7.06, -6.28, 30.89], [-10.62, -7.5, 30.86], [-3.32, -5.17, 30.37], [-6.77, -8.17, 28.96], [-9.15, -5.99, 28.93], [-2.15, -7.27, 28.88], [-4.74, -6.79, 27.5], [-8.58, -7.95, 27.0], [-11.24, -5.69, 26.96], [-3.29, -5.27, 23.97], [-6.72, -6.5, 24.05], [-10.78, -7.86, 23.74], [-3.15, -7.4, 22.25], [-6.24, -8.54, 22.12], [-8.8, -6.55, 22.39], [-11.26, -5.84, 21.09], [-4.64, -7.01, 20.03], [-8.53, -8.13, 20.25]], "relaxed_positions_A": [[-4.11, -6.75, 7.51], [-8.59, -4.02, 7.8], [-7.64, -7.73, 7.86], [-9.25, -1.21, 8.16], [-6.14, -8.86, 8.41], [-7.64, -2.33, 8.39], [-6.83, -6.01, 8.65], [-5.98, -3.34, 9.03], [-5.14, -7.19, 9.16], [-6.85, -0.56, 9.31], [-3.47, -8.36, 9.64], [-5.12, -1.63, 9.85], [-4.31, -5.44, 10.0], [-8.55, -2.78, 10.34], [-6.86, -10.31, 10.63], [-5.96, -7.66, 11.02], [-6.82, -4.76, 11.32], [-5.94, -2.13, 11.69], [-5.14, -5.91, 11.85], [-4.26, -9.68, 11.99], [-3.43, -7.04, 12.38], [-5.13, -0.37, 12.5], [-4.26, -4.16, 12.61], [-8.56, -1.5, 13.05], [-7.69, -5.29, 13.16], [-6.82, -9.07, 13.27], [-5.99, -6.41, 13.66], [-5.14, -10.2, 13.84], [-6.86, -3.52, 13.98], [-6.02, -0.9, 14.33], [-4.29, -8.44, 14.62], [-8.55, -5.77, 15.04], [-9.39, -2.91, 15.39], [-8.55, -0.25, 15.69], [-7.7, -4.01, 15.86], [-6.8, -7.72, 15.91], [-5.99, -5.08, 16.43], [-5.12, -8.92, 16.46], [-6.81, -2.29, 16.64], [-3.42, -10.07, 17.14], [-5.1, -3.3, 17.25], [-4.23, -7.24, 17.24], [-8.57, -4.55, 17.69], [-7.67, -8.21, 17.61], [-9.32, -1.67, 18.04], [-6.07, -9.19, 18.22], [-6.91, -6.53, 18.6], [-6.06, -3.63, 19.04], [-9.23, -6.75, 7.51], [-3.46, -4.02, 7.8], [-2.51, -7.73, 7.86], [-4.12, -1.21, 8.16], [-11.27, -8.86, 8.41], [-2.51, -2.33, 8.39], [-1.7, -6.01, 8.65], [-0.86, -3.34, 9.03], [-10.27, -7.19, 9.16], [-1.72, -0.56, 9.31], [-8.6, -8.36, 9.64], [-10.25, -1.63, 9.85], [-9.44, -5.44, 10.0], [-3.43, -2.78, 10.34], [-11.99, -10.31, 10.63], [-11.09, -7.66, 11.02], [-1.69, -4.76, 11.32], [-0.82, -2.13, 11.69], [-10.27, -5.91, 11.85], [-9.38, -9.68, 11.99], [-8.56, -7.04, 12.38], [-10.25, -0.37, 12.5], [-9.38, -4.16, 12.61], [-3.43, -1.5, 13.05], [-2.56, -5.29, 13.16], [-11.95, -9.07, 13.27], [-11.12, -6.42, 13.67], [-10.26, -10.2, 13.83], [-1.73, -3.53, 13.98], [-0.87, -0.9, 14.34], [-9.44, -8.42, 14.63], [-3.42, -5.79, 15.02], [-4.25, -2.85, 15.39], [-3.39, -0.23, 15.73], [-2.59, -4.04, 15.85], [-11.93, -7.79, 15.96], [-11.15, -5.14, 16.47], [-10.23, -8.95, 16.46], [-1.67, -2.3, 16.63], [-8.51, -10.03, 17.04], [-10.27, -3.37, 17.32], [-9.42, -7.23, 17.35], [-3.45, -4.55, 17.68], [-2.52, -8.34, 17.71], [-4.13, -1.57, 18.11], [-11.09, -9.45, 18.27], [-1.79, -6.74, 18.67], [-1.12, -3.86, 19.02], [-6.02, -2.77, 31.02], [-9.59, -3.99, 30.99], [-2.28, -1.66, 30.5], [-5.74, -4.67, 29.09], [-8.12, -2.48, 29.06], [-1.12, -3.76, 29.01], [-3.71, -3.28, 27.63], [-7.55, -4.45, 27.13], [-10.21, -2.18, 27.09], [-2.39, -1.78, 24.39], [-5.86, -3.08, 24.0], [-9.57, -4.1, 23.7], [-1.94, -3.56, 22.38], [-5.33, -5.2, 22.06], [-7.52, -2.4, 22.02], [-10.17, -2.16, 20.84], [-3.68, -3.55, 20.29], [-7.95, -4.73, 20.52], [-7.73, -9.74, 31.02], [-8.73, -0.51, 30.99], [-3.99, -8.63, 30.5], [-4.88, -1.18, 29.09], [-9.83, -9.45, 29.06], [-0.27, -0.28, 29.01], [-5.42, -10.25, 27.63], [-6.7, -0.96, 27.13], [-11.92, -9.15, 27.09], [-4.2, -8.77, 24.3], [-7.66, -9.96, 24.13], [-8.86, -0.7, 23.79], [-1.22, -0.25, 22.43], [-4.28, -1.44, 22.36], [-9.48, -9.97, 22.09], [-12.05, -9.31, 20.81], [-2.86, -0.15, 20.31], [-6.8, -0.98, 19.51], [-6.88, -6.25, 31.02], [-10.44, -7.48, 30.99], [-3.14, -5.15, 30.5], [-6.59, -8.15, 29.09], [-8.98, -5.96, 29.06], [-1.98, -7.25, 29.01], [-4.57, -6.76, 27.63], [-8.41, -7.93, 27.13], [-11.07, -5.66, 27.09], [-3.28, -5.29, 24.13], [-6.7, -6.5, 24.15], [-10.77, -7.81, 23.81], [-3.1, -7.3, 22.28], [-6.12, -8.55, 22.18], [-8.78, -6.56, 22.5], [-11.19, -5.81, 21.05], [-4.59, -7.06, 20.01], [-8.46, -8.14, 20.34]], "largest_force_eV_per_A": 0.054}, "run_times": ["structure search with the learned potential PET-MAD and D3 (150 atoms): 338 s on 16 vCPUs (AMD EPYC).", "r²SCAN+rVV10 relaxation of a slab in our DFT code, 7 runs (54 to 150 atoms): 74 to 714 s each on 16 vCPUs (AMD EPYC, Intel Xeon).", "r²SCAN+rVV10 single point of a slab in our DFT code, 3 runs (150 atoms): 307 to 530 s each on 60 vCPUs (Intel Xeon).", "r²SCAN+rVV10 single point of a slab in our DFT code, 4 runs (54 to 96 atoms): 117 to 248 s each on 16 vCPUs (AMD EPYC, Intel Xeon)."]}